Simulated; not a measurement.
{"formula": "CrSO4", "space_group": "Cmcm", "property": "altermagnetism and spin splitting", "method": {"name": "r²SCAN+U (U = 1 eV on Cr)", "program": "dft", "known_error": "Its classing of a given order agreed with a second analysis for all 137 antiferromagnets in our tests, so it is as sure as the calculated order and structure."}, "notes": ["These values belong to the calculated collinear order, which may well not be the real one, and another order would have others.", "The remaining notes are on the crystal's structure and ground state.", "In our tests on oxides, the gap in r²SCAN with a U missed measured ones by 0.5 eV on average, and was about as often too wide as too narrow.", "r²SCAN+U can choose the wrong magnetic order, or give one to a crystal that really has none."], "caution": "The crystal's structure or ground state is in some doubt; see the notes after the results.", "values": {"is_altermagnet": false, "largest_spin_moment_within_a_sphere_μB": 3.15, "best_other_order_less_best_altermagnet_meV_per_magnetic_atom": -5.5}, "structure": {"cell": {"a": 5.327, "b": 7.965, "c": 6.819}, "sites": [["Cr", "4a", 0, 0, 0], ["S", "4c", 0, 0.3466, 0.25], ["O", "8f", 0, 0.2446, 0.0705], ["O", "8g", 0.2279, 0.4549, 0.25]], "relaxed_in": "r²SCAN+U (U = 1 eV on Cr)", "starting_structure": "a calculated one from the Open Quantum Materials Database"}, "ground_state": {"method": "r²SCAN+U", "program": "dft", "energy_above_hull_meV_per_atom": 150, "magnetic_order": "antiferromagnetic"}, "notes_on_the_results": {"notes": ["In the calculated order, spins are opposed in all of the Cr–Cr pairs at 3.41 Å and in all at 4.79 Å. The real crystal's pattern can be another.", "It isn't an altermagnet, since a translation takes one spin's atoms to the other's, which makes the two spins' bands the same at every k-point. Of the orders that were searched, the best altermagnet lies 5.5 meV per Cr higher. That compares the best order of each sort on the structure and k-points of the search's rougher runs, and so leaves out what each gains by relaxing.", "The remaining notes are on the crystal's structure and ground state.", "Another structure of this formula, one from the Materials Project in space group Pnma, lies 18 meV per atom below the crystal.", "In rougher runs, whose k-points may differ, another magnetic order lies only 0.2 meV per Cr above the one that is given, and has a gap in r²SCAN+U that is about 0.5 eV wider."]}}